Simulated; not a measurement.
{"formula": "La11Rh4Ga9", "space_group": "Cmmm", "property": "electric field gradients and quadrupole couplings", "method": {"name": "r²SCAN", "program": "dft", "known_error": "In our tests on 74 crystals, 83 quadrupole couplings of various elements lay typically 10% from the measured ones, and within 25% four times in five, though small ones can be far off."}, "notes": ["The gradients are for atoms at rest. Vzz is the tensor's principal value of largest size. A coupling is the size of eQVzz/h, for the isotope's tabulated quadrupole moment Q (Stone, IAEA, INDC(NDS)-0833, 2021). A site's number counts its element's sites in the structure's order."], "caution": "Some of these results are doubtful; see the notes after them.", "values": {"sites": {"La1": {"Vzz_1e21_V_per_m2": 17.3, "asymmetry": 0.17, "isotope": "139La", "quadrupole_coupling_size_MHz": 86.0, "highest_NQR_line_MHz": 18.4}, "La2": {"Vzz_1e21_V_per_m2": -5.46, "asymmetry": 0.49, "isotope": "139La", "quadrupole_coupling_size_MHz": 27.2, "highest_NQR_line_MHz": 5.69}, "La3": {"Vzz_1e21_V_per_m2": 13.2, "asymmetry": 0.23, "isotope": "139La", "quadrupole_coupling_size_MHz": 65.5, "highest_NQR_line_MHz": 14.0}, "La4": {"Vzz_1e21_V_per_m2": -5.86, "asymmetry": 0.26, "isotope": "139La", "quadrupole_coupling_size_MHz": 29.2, "highest_NQR_line_MHz": 6.22}, "La5": {"Vzz_1e21_V_per_m2": -10.9, "asymmetry": 0.51, "isotope": "139La", "quadrupole_coupling_size_MHz": 54.4, "highest_NQR_line_MHz": 11.3}, "Rh": {"Vzz_1e21_V_per_m2": 16.1, "asymmetry": 0.66}, "Ga1": {"Vzz_1e21_V_per_m2": -1.25, "asymmetry": 0.01, "Vzz_axis": "along a", "isotope": "69Ga", "quadrupole_coupling_size_MHz": 5.16, "highest_NQR_line_MHz": 2.58}, "Ga2": {"Vzz_1e21_V_per_m2": 4.67, "asymmetry": 0.3, "Vzz_axis": "along c", "isotope": "69Ga", "quadrupole_coupling_size_MHz": 19.3, "highest_NQR_line_MHz": 9.8}, "Ga3": {"Vzz_1e21_V_per_m2": 4.35, "asymmetry": 0.99, "isotope": "69Ga", "quadrupole_coupling_size_MHz": 18.0, "highest_NQR_line_MHz": 10.4}}}, "structure": {"cell": {"a": 14.386, "b": 21.518, "c": 3.858}, "sites": [["La", "2a", 0, 0, 0], ["La", "4g", 0.3104, 0, 0], ["La", "4i", 0, 0.1667, 0], ["La", "4i", 0, 0.3754, 0], ["La", "8p", 0.2409, 0.173, 0], ["Rh", "8q", 0.1624, 0.3957, 0.5], ["Ga", "2c", 0.5, 0, 0.5], ["Ga", "8q", 0.0958, 0.2698, 0.5], ["Ga", "8q", 0.1521, 0.067, 0.5]], "relaxed_in": "r²SCAN", "starting_structure": "a calculated one from the Alexandria database"}, "ground_state": {"method": "r²SCAN", "program": "dft", "energy_above_hull_meV_per_atom": 41, "magnetic_order": "none"}, "notes_on_the_results": {"notes": ["By Löwdin's projections, Ga1's p orbital along the axis of Vzz holds 0.77 electrons, and the two across it 0.72 each on average; Ga2's p orbital along the axis of Vzz holds 0.67 electrons, and the two across it 0.76 each on average; Ga3's p orbital along the axis of Vzz holds 0.67 electrons, and the two across it 0.75 each on average. These counts move charge from anions to cations, so they compare only between sites with like neighbours, and to about 0.03 electron. In our tests an imbalance of under 0.2 electron followed the gradient poorly.", "At La1, La2, La3, La4, La5 and Rh, a coarser mesh of k-points may change the gradient by up to a quarter, or by 0.04 × 10²¹ V/m² where it is small.", "Where the asymmetry is near 1, Vzz's sign and axis say little."]}, "run_times": {"this_property": ["r²SCAN single point with electric field gradients, 2 runs (24 atoms): 43 s (168 k-points) and 92 s (330 k-points) on 16 vCPUs (Intel Xeon).", "r²SCAN single point (24 atoms, 168 k-points): 52 s on 16 vCPUs (Intel Xeon).", "Together these used 50 vCPU-minutes."]}}